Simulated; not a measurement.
{"formula": "C8H14N4O4", "space_group": "P-1", "property": "orbital make-up of the electronic states", "method": {"name": "r²SCAN+rVV10, with Löwdin's projections of the states", "program": "our DFT code", "known_error": "In our tests on 61 crystals, our DFT code and VASP agreed within 0.05 eV on a centre and 1 point on a share nine times in ten, but another choice of orbitals often changes a share by 10 to 60% of itself, and typically moves a centre by 0.1 eV, or by 0.3 for an early metal's d and 0.7 for a metal's p."}, "notes": ["Our DFT code projects the states on free atoms' orbitals, made orthogonal by Löwdin's method, and our own script averages over energy, so counts and shares are approximate.", "A shell's centre is the mean energy of the middle 80% of its filled states, over all its element's atoms, and its marks are the means around their 10% and 90% points. Its count includes its share of the bonds, so a formally empty shell has one too.", "What a shell has below the lowest energy that is counted, as in the 2s bands of N, O and F, is left out, so its count can be short.", "Energies are from the valence-band top, and states are counted down to −12 eV. A shell may have gaps between its marks, so its centre is a mean and needn't be a level. Weight in a distant band can pull a mark far out, and the centre too.", "The shares of the highest filled and the lowest empty state are means over any states that are degenerate with them. Those within 0.3 eV can differ, since a flatter band nearby can outweigh that state.", "The rest of the states lies in shells that aren't named, such as most elements' outer s, or in no orbital, as between the atoms.", "The remaining notes are on the crystal's structure and ground state.", "In a crystal of molecules, the gap in r²SCAN+rVV10 was typically 35 to 45% narrower than by G₀W₀ in our tests."], "values": {"filled_shells": {"C 2p": {"electrons_per_atom": 2.5, "centre_eV": -5.02, "lower_mark_eV": -8.9, "upper_mark_eV": -0.7}, "H 1s": {"electrons_per_atom": 0.5, "centre_eV": -6.76, "lower_mark_eV": -9.9, "upper_mark_eV": -3.9}, "O 2p": {"electrons_per_atom": 4.8, "centre_eV": -3.53, "lower_mark_eV": -7.6, "upper_mark_eV": -1.1}, "N 2p": {"electrons_per_atom": 3.7, "centre_eV": -5.7, "lower_mark_eV": -9.9, "upper_mark_eV": -1.3}}, "shares_within_0.3_eV_of_the_valence_band_top_percent": {"C 2p": 88, "O 2p": 6, "N 2p": 5, "the rest": 1}, "shares_within_0.3_eV_of_the_conduction_band_bottom_percent": {"C 2p": 60, "N 2p": 19, "O 2p": 17, "the rest": 4}, "shares_of_the_highest_filled_state_percent": {"C 2p": 88, "N 2p": 6, "O 2p": 5, "the rest": 1}, "shares_of_the_lowest_empty_state_percent": {"C 2p": 60, "N 2p": 18, "O 2p": 18, "the rest": 4}}, "structure": {"cell": {"a": 8.217, "b": 8.372, "c": 8.082, "alpha": 103.9, "beta": 102.98, "gamma": 94.11}, "sites": [["C", "2i", 0.0114, 0.4954, 0.2761], ["C", "2i", 0.1033, 0.4017, 0.8141], ["C", "2i", 0.1562, 0.1495, 0.4081], ["C", "2i", 0.2891, 0.2722, 0.5045], ["C", "2i", 0.3262, 0.0387, 0.5923], ["C", "2i", 0.3766, 0.908, 0.6737], ["C", "2i", 0.3896, 0.1496, 0.1082], ["C", "2i", 0.3968, 0.2026, 0.6208], ["H", "2i", 0.0617, 0.5984, 0.6876], ["H", "2i", 0.0466, 0.1524, 0.3067], ["H", "2i", 0.0794, 0.4311, 0.1832], ["H", "2i", 0.1035, 0.5742, 0.3906], ["H", "2i", 0.1035, 0.8996, 0.4075], ["H", "2i", 0.1343, 0.7642, 0.1363], ["H", "2i", 0.1742, 0.1513, 0.9213], ["H", "2i", 0.1977, 0.9665, -0.0042], ["H", "2i", 0.2382, 0.6666, 0.0124], ["H", "2i", 0.3049, 0.3977, 0.4925], ["H", "2i", 0.3922, 0.3676, 0.0425], ["H", "2i", 0.3994, 0.9377, 0.1841], ["H", "2i", 0.4247, 0.6578, 0.802], ["H", "2i", 0.5124, 0.264, 0.7153], ["O", "2i", 0.0494, 0.2501, 0.7909], ["O", "2i", 0.2269, 0.7789, 0.0809], ["O", "2i", 0.245, 0.4706, 0.9132], ["O", "2i", 0.2897, 0.7723, 0.639], ["N", "2i", 0.18, 1.0103, 0.4619], ["N", "2i", 0.239, 0.0863, 0.0031], ["N", "2i", 0.4587, 0.2999, 0.1183], ["N", "2i", 0.469, 0.0509, 0.2038]], "relaxed_in": "r²SCAN+rVV10", "starting_structure": "a measured one from the Crystallography Open Database"}, "ground_state": {"method": "r²SCAN+rVV10", "program": "our DFT code", "energy_above_hull_meV_per_atom": 114, "magnetic_order": "none"}, "notes_on_the_results": {"notes": ["The remaining notes are on the crystal's structure and ground state.", "Its volume ends 8% smaller than in the measured structure from which it began. The calculation leaves out thermal and zero-point expansion."]}, "run_times": {"this_property": ["Our DFT code, r²SCAN+rVV10 single point with density of states (60 atoms, 48 k-points, 392-point k-mesh for the density of states): 2.8 min on 16 vCPUs (Intel Xeon)."]}}